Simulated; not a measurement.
{"formula": "C18H12CuIN6S2", "space_group": "P-1", "property": "Bader charges", "method": {"name": "r²SCAN+rVV10, with Bader's analysis of the density", "program": "our DFT code", "known_error": "In our tests on over 100 crystals, our DFT code's and VASP's mean charges of an element differed by 0.01 e in the median, and by about 0.3 e at most, in perchlorates, where our DFT code's match a calculation with all the electrons."}, "notes": ["Sites are numbered by element in the order of the structure's list, and are given only where an element's atoms differ by 0.05 e or more.", "A Bader charge is not an oxidation state: in a salt it's usually smaller, and in an alloy it also counts how the atoms share the space.", "Our own script averages the atoms' charges, and gives any maximum of the density on a bond between two like atoms of a non-metal or metalloid to those atoms.", "The values leave out spin–orbit coupling.", "The remaining notes are on the crystal's structure and ground state.", "r²SCAN binds monovalent Cu in halides too weakly against divalent Cu and the metal, by 0.3 to 0.5 eV for each Cu atom in our tests against measurement. So it makes the real CuCl, CuBr and CuI unstable, and halides with less Cu too stable.", "r²SCAN+rVV10 puts Cu's and Ag's filled d levels too high, so such a compound's gap is typically 0.6 to 1.1 eV too narrow, and can close."], "structure": {"cell": {"a": 8.398, "b": 10.652, "c": 11.77, "alpha": 99.32, "beta": 107.79, "gamma": 96.82}, "sites": [["Cu", "2i", 0.1124, 0.074, 0.0987], ["C", "2i", 0.051, 0.3199, 0.2124], ["C", "2i", 0.0588, 0.6837, 0.5091], ["C", "2i", 0.0581, 0.4522, 0.2405], ["C", "2i", 0.1016, 0.7653, 0.4384], ["C", "2i", 0.1297, 0.5301, 0.1788], ["C", "2i", 0.1847, 0.339, 0.0708], ["C", "2i", 0.1944, 0.4727, 0.0913], ["C", "2i", 0.2245, 0.9216, 0.2847], ["C", "2i", 0.2686, 0.7793, 0.4366], ["C", "2i", 0.2703, 0.5465, 0.0195], ["C", "2i", 0.3228, 0.639, 0.5645], ["C", "2i", 0.3208, 0.6805, 0.051], ["C", "2i", 0.3334, 0.8642, 0.3673], ["C", "2i", 0.3564, 0.5455, 0.8546], ["C", "2i", 0.3895, 0.7388, 0.9754], ["C", "2i", 0.4449, 0.0276, 0.2391], ["C", "2i", 0.4378, 0.0268, 0.6816], ["C", "2i", 0.4931, 0.1098, 0.6168], ["N", "2i", 0.1142, 0.2634, 0.1292], ["N", "2i", 0.1685, 0.6197, 0.5737], ["N", "2i", 0.2773, 0.0013, 0.2209], ["N", "2i", 0.2906, 0.4783, 0.9201], ["N", "2i", 0.3793, 0.7148, 0.5004], ["N", "2i", 0.4067, 0.672, 0.8746], ["H", "2i", -0.0102, 0.2551, 0.2549], ["H", "2i", 0.002, 0.4914, 0.307], ["H", "2i", 0.008, 0.815, 0.3875], ["H", "2i", 0.0691, 0.3323, 0.4864], ["H", "2i", 0.088, 0.9031, 0.2653], ["H", "2i", 0.1296, 0.6332, 0.1955], ["H", "2i", 0.2346, 0.2912, 0.0042], ["H", "2i", 0.3102, 0.738, 0.1321], ["H", "2i", 0.3048, 0.0034, 0.6722], ["H", "2i", 0.4318, 0.8425, 0.9955], ["H", "2i", 0.406, 0.1538, 0.5535], ["H", "2i", 0.4843, 0.0941, 0.1879], ["S", "2i", 0.3675, 0.4424, 0.7228], ["S", "2i", 0.4843, 0.5615, 0.6441], ["I", "2i", 0.1903, 0.022, 0.8961]], "relaxed_in": "r²SCAN+rVV10", "starting_structure": "a measured one from the Crystallography Open Database"}, "values": {"mean_charges_e": {"Cu": 0.57, "C": 0.36, "N": -1.29, "H": 0.09, "S": 0.11, "I": -0.53}, "charges_of_unlike_sites_e": {"C1": 0.52, "C2": 0.57, "C3": -0.01, "C4": -0.03, "C5": -0.03, "C6": 0.55, "C7": -0.01, "C8": 0.51, "C9": 0.57, "C10": 0.56, "C11": 1.09, "C12": -0.01, "C13": -0.02, "C14": 1.12, "C15": 0.56, "C16": 0.52, "C17": -0.02, "C18": -0.02, "N1": -1.32, "N2": -1.27, "N3": -1.31, "N4": -1.28, "N5": -1.28, "N6": -1.28, "H1": 0.08, "H2": 0.1, "H3": 0.07, "H4": 0.08, "H5": 0.09, "H6": 0.06, "H7": 0.13, "H8": 0.07, "H9": 0.08, "H10": 0.1, "H11": 0.1, "H12": 0.11, "S1": 0.08, "S2": 0.14}, "mean_basin_volumes_Å3": {"Cu": 14.5, "C": 9.7, "N": 15.3, "H": 6.3, "S": 25.8, "I": 47.4}}, "ground_state": {"method": "r²SCAN+rVV10", "program": "our DFT code", "energy_above_hull_meV_per_atom": 252, "magnetic_order": "none"}, "notes_on_the_results": {"notes": ["The basins leave out 6% of the cell, where the density is under 0.001 electrons per bohr³."]}, "run_times": {"this_property": ["Our DFT code, r²SCAN+rVV10 single point with Bader charges (80 atoms, 45 k-points): 77 s on 16 vCPUs (AMD EPYC)."]}}